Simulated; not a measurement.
{"formula": "Na4Y3BiS8", "space_group": "R-3m", "property": "band gap", "method": {"name": "HSE06, without phonons or spin–orbit coupling, but for the values that name the coupling", "program": "dft", "known_error": "In our tests on 56 compounds of Tl, Pb or Bi, HSE06 without spin–orbit coupling missed the measured gap by 0.5 eV on average, and was usually too wide."}, "notes": ["Whether the gap is direct is left open, since the calculated cell is nearly 4 copies of a smaller one, whose bands it folds together.", "The change that spin–orbit coupling makes to the gap is from HSE06 made self-consistent with it.", "In our tests on 16 gaps under 4 eV, HSE06 with the coupling was 0.2 eV narrower than measured on average, and it can be 1 eV narrower in an ionic crystal."], "values": {"band_gap_eV": 3.16, "gap_type": null, "least_direct_gap_eV": null, "band_gap_with_spin_orbit_eV": 2.81}, "structure": {"cell": {"a": 7.999, "c": 19.911}, "sites": [["Na", "3a", 0, 0, 0], ["Na", "9e", 0.5, 0, 0], ["Y", "9d", 0.5, 0, 0.5], ["Bi", "3b", 0, 0, 0.5], ["S", "6c", 0, 0, 0.2424], ["S", "18h", 0.1636, 0.8364, 0.0896]], "relaxed_in": "r²SCAN", "starting_structure": "a calculated one from the Alexandria database"}, "ground_state": {"method": "r²SCAN", "program": "dft", "energy_above_hull_meV_per_atom": 1, "band_gap_eV": 2.7, "band_gap_with_spin_orbit_eV": 2.46, "magnetic_order": "none"}, "run_times": {"this_property": ["HSE06 single point with band energies, 2 runs (16 atoms): 17 s (3×3×3 k-mesh, bands at 3 k-points) and 17 s (16 k-points, bands at 1 k-point) on 16 vCPUs.", "HSE06+SOC single point with band energies (16 atoms, 16 k-points, bands at 1 k-point): 32 s on 32 vCPUs (AMD EPYC).", "Together these used 26 vCPU-minutes."]}}